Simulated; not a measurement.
{"formula": "BaGa", "space_group": "R-3m", "property": "electric field gradients and quadrupole couplings", "method": {"name": "r²SCAN+rVV10", "program": "dft", "known_error": "In our tests on 74 crystals, 83 quadrupole couplings of various elements lay typically 10% from the measured ones, and within 25% four times in five, though small ones can be far off."}, "notes": ["The gradients are for atoms at rest. Vzz is the tensor's principal value of largest size. A coupling is the size of eQVzz/h, for the isotope's tabulated quadrupole moment Q (Stone, IAEA, INDC(NDS)-0833, 2021)."], "caution": "Some of these results are doubtful; see the notes after them.", "values": {"sites": {"Ba": {"Vzz_1e21_V_per_m2": -5.82, "asymmetry": 0.0, "isotope": "137Ba", "quadrupole_coupling_size_MHz": 33.2, "highest_NQR_line_MHz": 16.6}, "Ga": {"Vzz_1e21_V_per_m2": 0.72, "asymmetry": 0.0, "Vzz_axis": "along c", "isotope": "69Ga", "quadrupole_coupling_size_MHz": 2.98, "highest_NQR_line_MHz": 1.49}}}, "structure": {"cell": {"a": 4.42, "c": 27.345}, "sites": [["Ba", "6c", 0, 0, 0.087], ["Ga", "6c", 0, 0, 0.3333]], "relaxed_in": "r²SCAN+rVV10", "starting_structure": "a calculated one from the Alexandria database"}, "ground_state": {"method": "r²SCAN+rVV10", "program": "dft", "energy_above_hull_meV_per_atom": 18, "magnetic_order": "none"}, "notes_on_the_results": {"notes": ["By Löwdin's projections, Ga's p orbital along the axis of Vzz holds 0.82 electrons, and the two across it 0.74 each on average. These counts move charge from anions to cations, so they compare only between sites with like neighbours, and to about 0.03 electron. In our tests an imbalance of under 0.2 electron followed the gradient poorly.", "At Ba, a coarser mesh of k-points may change the gradient by up to a quarter, or by 0.04 × 10²¹ V/m² where it is small.", "The remaining notes are on the crystal's structure and ground state.", "The crystal lies 18 meV per atom above another structure of this formula, one built by analogy with a form of EuGa, in space group P-1."]}, "run_times": {"this_property": ["r²SCAN+rVV10 single point with electric field gradients, 2 runs (4 atoms): 10 s (2,700 k-points) and 16 s (6,250 k-points) on 16 vCPUs (AMD EPYC).", "r²SCAN+rVV10 single point (4 atoms, 1,350 k-points): 23 s on 4 vCPUs (AMD EPYC).", "Together these used 8.5 vCPU-minutes."]}}